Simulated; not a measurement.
{"formula": "Y2Ti2Fe15", "space_group": "R-3m", "property": "plasma frequency and Fermi velocity", "method": {"name": "r²SCAN", "program": "The DFT code and BoltzTraP2 26.3.1", "known_error": "In our tests on 28 metals, its plasma frequencies missed the measured ones by 13% in the median and were mostly too high, most of all in the magnets Fe and FeSn, at 1.7 and 2.6 times the measured."}, "notes": ["BoltzTraP2 interpolated the bands from 1794 irreducible k-points. The sums over the Fermi surface are at 300 K, without spin–orbit coupling. The plasma frequency is Drude's, unscreened. All electrons are taken to have one mean free path λ, which isn't calculated. Correlations that make electrons heavier are left out.", "These are the figures of the magnetic order that is given, and can change much with that order.", "The remaining notes are on the crystal's structure and ground state.", "r²SCAN puts the magnetic metals Cr, Fe and Co too low in energy beside many of their compounds, so one that has been made can seem unstable, most of all where that element is among its competing phases.", "r²SCAN can give a metal moments that are too large, or that the real one lacks, and can choose the wrong order."], "values": {"plasma_frequency_eV": 3.0, "rms_fermi_velocity_1e5_m_per_s": 3.29, "resistivity_times_mean_free_path_1e-16_ohm_m2": 21.4, "lowest_plasma_frequency_eV": 2.9, "highest_plasma_frequency_eV": 3.18, "resistivity_times_mean_free_path_along_best_axis_1e-16_ohm_m2": 19.1, "resistivity_times_mean_free_path_along_worst_axis_1e-16_ohm_m2": 22.8, "spin_polarisation_of_current_percent": 64}, "structure": {"cell": {"a": 8.616, "c": 12.552}, "sites": [["Y", "6c", 0, 0, 0.3491], ["Ti", "6c", 0, 0, 0.1027], ["Fe", "9d", 0.5, 0, 0.5], ["Fe", "18f", 0.2986, 0, 0], ["Fe", "18h", 0.1656, 0.8344, 0.4906]], "relaxed_in": "r²SCAN", "starting_structure": "a calculated one from the Alexandria database"}, "ground_state": {"method": "r²SCAN", "program": "dft", "energy_above_hull_meV_per_atom": 27, "magnetic_order": "ferrimagnetic"}, "notes_on_the_results": {"notes": ["The plasma frequency is 2.90 eV in the ab plane and 3.18 along c, with a root mean square of 3.00.", "The resistivity times λ is 22.8 × 10⁻¹⁶ Ω m² in the ab plane and 19.1 along c, with a harmonic mean of 21.4.", "The mean plasma frequency is 2.72 eV for the majority spin and 1.27 eV for the minority spin, which add in squares. In these sums the two spins have 0.19 and 0.26 states per eV and atom, with root-mean-square velocities of 4.65 and 1.81 × 10⁵ m/s. With one relaxation time, the current's spin polarisation is 64%, in favour of the majority spin."]}, "run_times": {"this_property": ["r²SCAN single point with band energies, 23 runs (19 atoms, 400 k-points, spin-polarised): from 41 s (bands at 44 k-points) to 2.3 min (bands at 160 k-points) on 16 vCPUs, summing to 30 min.", "BoltzTraP2, band interpolation and Boltzmann transport, 5 runs (19 atoms): from 6 s (22 bands, 98 irreducible k-points) to 28 s (23 bands, 1,794 irreducible k-points) on 4 vCPUs (Intel Xeon), summing to 61 s.", "Together these used 7.9 vCPU-hours."]}}